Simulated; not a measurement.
{"step": "CH3C(CH)(O)C(CH)CH2* → CH3C(O)C(CH)CH2* + CH*", "face": "Ru(10-11)", "about": "Part of a network of reactions for the thermal atomic layer deposition of Ru on itself. The slab was cut from the crystal at rev-vdW-DF2's lattice (a = 2.711, c = 4.276 Å), and is 6.5 Å thick, with its lowest 50% of atoms held. In rev-vdW-DF2 its surface energy is 10% above that of the lowest face that was tried, (0001). In rev-vdW-DF2's tests of this slab with Cl, CO and an adatom, a finer k-mesh than the energies' moved an energy of adsorption by up to 0.02 eV (1.0%), a wider cell (where the site was the same) by 0.008 eV (0.4%), and more held layers by 0.09 eV (4.8%), where the percentages are of those energies' mean size.", "method": "Plane-wave PAW DFT in our DFT code. rev-vdW-DF2 made the structures and vibrations, from starts that learned potentials proposed, and r²SCAN+rVV10, optB88-vdW and RPBE are single points on those structures. optB88-vdW is close kin to rev-vdW-DF2, so their agreement shows little, and RPBE has no dispersion, so it binds large fragments too weakly. A star marks what is adsorbed. Each fragment is alone in its cell on a clean face, where a film that grows is crowded and rough. Energies are electronic, with no zero-point energy unless they say so. The slab is Ru56, with its lowest 28 atoms held, in a cell of 0.93 nm² by 25 Å, with a dipole correction. Its k-mesh is 2×2 shifted for structures and 3×3 for energies, which are extrapolated from a Gaussian smearing of 0.2 eV. Each energy had a search for lower electronic states. rev-vdW-DF2's also tested for a magnet, and the other methods have spin only where it found one. Wavenumbers are with the slab held still, so by the reduced mass the stretch of a bond to one of its atoms is too low, by up to about half where that atom is much the lighter. Reactants and products are each at their lowest found, and apart, from runs that aren't among those timed here. Atoms count as bonded within 1.22 times the sum of their covalent radii plus 0.1 Å, and hollows of different stacking aren't told apart.", "search": "The learned potential PET-MAD began 18 scans and 40 guesses with the bonds half made, and refined the lowest, which it also tried at 24 other places. Another learned potential climbed from 32 copies of the lowest tops. DFT tried 3 of the lowest paths, and a lower one may exist. Moves between sites and conformers are taken to be faster than the step. One calculator jumped between all these structures, which is the likely cause of any warning on its trajectory's energy.", "known_errors": ["Against 15 barriers of small molecules on Ru, Rh, Ir and NiAl, derived from measurements (three are those of functionals that match molecular beams, one of them RPBE), the mean absolute error was 0.41 eV (46% of the mean size) in rev-vdW-DF2, 0.50 (55%) in r²SCAN+rVV10, 0.35 (39%) in optB88-vdW and 0.16 (18%) in RPBE. On average rev-vdW-DF2 put the 7 from the gas 0.56 eV (77%) too low, the 5 splittings on the surface 0.29 eV (31%) too low and the 3 recombinations 0.28 eV (22%) too high. In rev-vdW-DF2, 29 differences between them of over 0.2 eV (0.87 on average) were 58% off, and 86% had the right sign. So rev-vdW-DF2 missed our pass mark (0.2 eV and 25%, with differences under 50% off and 85% right in sign). RPBE met it. Trends between faces are barely tested. No measured case had a halogen, a precursor or a large ligand, or was on Mo or a silicide.", "A random 162 steps were searched again on PET-MAD alone, about three times as hard and from another seed. In rev-vdW-DF2 its top was over 0.1 eV lower (about 14% of a typical barrier) in 24, and that much higher in 11. Only 10 of the lower ones were converged saddles that lead to the products, and those were at most 0.5 eV lower.", "As a test of the program alone, VASP made r²SCAN+rVV10 single points on the same structures for 1099 steps of smaller fragments without spin. Its barriers differed from our DFT code's by a mean 0.004 eV (0.6% of their mean size), and by at most 0.03."], "outcome": "The top is a saddle that was converged on DFT's forces, with a negative curvature along its mode. DFT relaxations from its two sides gave the structures before and after it. Those could stop at 0.05 eV/Å, so either may be a shelf and no true minimum.", "top_above_the_reactants_eV": {"rev-vdW-DF2": 0.53, "r²SCAN+rVV10": 0.53, "optB88-vdW": 0.59, "RPBE": 0.58, "range": "0.06 eV, 11% of their mean size (0.06 eV without RPBE)"}, "reaction_energy_eV": {"rev-vdW-DF2": -1.53, "r²SCAN+rVV10": -1.63, "optB88-vdW": -1.46, "RPBE": -1.42, "range": "0.21 eV, 14% of their mean size (0.17 eV without RPBE)", "signs": "agree"}, "rates": {"about": "By transition-state theory, at kT/h over the highest in free energy of the top and the two sides, with no tunnelling, diffusion or count of equivalent paths. Where two fragments meet, a constant is per site, and is to be multiplied by both coverages. The adsorbate's atoms vibrate harmonically on a rigid slab, with imaginary modes and those under 50 cm⁻¹ raised to that, which understates the entropy of what is loosely bound.", "°C": [200, 300, 400], "forward": {"rev-vdW-DF2_zero_point_change_to_the_top_eV": -0.08, "rev-vdW-DF2_prefactor_over_the_top_at_300_°C_per_s": "1.5e+13", "log10_rate_constant_per_s": {"rev-vdW-DF2": [8.4, 9.3, 9.9], "r²SCAN+rVV10": [8.3, 9.2, 9.9], "optB88-vdW": [7.7, 8.7, 9.5], "RPBE": [7.9, 8.9, 9.6], "range": [0.7, 0.6, 0.4], "range_without_RPBE": [0.7, 0.6, 0.4]}}, "backward": {"rev-vdW-DF2_zero_point_change_to_the_top_eV": 0.0, "rev-vdW-DF2_prefactor_over_the_top_at_300_°C_per_s": "8.8e+12", "log10_rate_constant_per_s": {"rev-vdW-DF2": [-9.0, -5.2, -2.5], "r²SCAN+rVV10": [-10.1, -6.1, -3.2], "optB88-vdW": [-8.9, -5.1, -2.4], "RPBE": [-8.3, -4.6, -2.0], "range": [1.8, 1.5, 1.2], "range_without_RPBE": [1.2, 1.0, 0.8]}}}, "in_rev-vdW-DF2": {"apart": {"CH3C(CH)(O)C(CH)CH2*": "C to 2 Ru (×3); C to 1 Ru; O to 2 Ru", "CH*": "C to 4 Ru", "CH3C(O)C(CH)CH2*": "C to 2 Ru (×2); C to 1 Ru (×2); O to 2 Ru"}, "along_the_path": {"before": {"eV_against_the_top_on_the_structures_mesh": -0.49, "parting_C7–C8_Å": 1.53, "bonded": "C to 2 Ru (×3); C to 1 Ru; O to 2 Ru"}, "top": {"eV_against_the_top_on_the_structures_mesh": 0.0, "parting_C7–C8_Å": 1.91, "bonded": "C to 2 Ru (×2); C to 1 Ru; C to 4 Ru; O to 2 Ru"}, "after": {"eV_against_the_top_on_the_structures_mesh": -1.27, "parting_C7–C8_Å": 3.5, "bonded": "C to 2 Ru (×2); C to 1 Ru; C to 4 Ru; O to 1 Ru"}}, "at_the_top": {"bonds_to_the_slab_Å": {"C1–Ru(s)": [2.04, 2.12], "C3–Ru(s)": [2.31, 2.47], "C4–Ru(s)": [2.14], "C8–Ru(s)": [2.1, 2.12, 2.34, 2.43], "O14–Ru(s)": [2.07, 2.27]}, "own_bonds_Å": {"C1–C3": 1.47, "C3–C4": 1.46, "C3–C7": 1.52, "C7–C8": 1.91, "C7–C10": 1.51, "C7–O14": 1.38}, "bader_charge_e": -1.41, "bader_charges_e": {"C1": -0.38, "C3": -0.11, "C4": -0.15, "C7": 0.56, "C8": -0.6, "C10": 0.04, "O14": -1.01}, "work_function_eV": {"clean": 5.2, "with_it": 4.25}, "d_band_centre_of_the_bonded_atoms_when_clean_eV": -1.38, "largest_move_of_a_slab_atom_Å": 0.09, "wavenumbers_cm-1": "494i 99 144 156 223 259 271 287 351 400 407 451 486 502 527 565 591 666 676 694 715 860 893 905 931 1004 1022 1075 1100 1193 1224 1338 1388 1421 1424 2906 2933 2939 2959 3008 3033 3044", "structure_Å": "C1 0.00 0.00 1.49; H2 0.32 0.75 2.25; C3 -1.22 -0.78 1.72; C4 -1.15 -2.23 1.92; H5 -0.20 -2.59 2.32; H6 -2.03 -2.71 2.37; C7 -2.51 -0.07 2.10; C8 -2.46 1.55 1.08; H9 -2.29 2.20 1.96; C10 -2.60 0.38 3.54; H11 -3.51 0.97 3.69; H12 -2.66 -0.52 4.18; H13 -1.72 0.97 3.83; O14 -3.64 -0.75 1.71; Ru(s) -1.17 0.48 -0.21; Ru(s) 1.09 -0.89 0.02; Ru(s) -1.20 -2.30 -0.22; Ru(s) -1.20 3.13 -0.26; Ru(s) -3.84 3.12 0.03; Ru(s) -3.92 0.44 0.05; Ru(s) -3.87 -2.29 0.05"}}, "run_times": ["a search for a fragment's poses with the learned potential PET-MAD (70 atoms): 439 s on 16 vCPUs (AMD EPYC).", "a search for a step's saddles with the learned potential PET-MAD (70 atoms): 651 s on 16 vCPUs (AMD EPYC).", "rev-vdW-DF2 search for a saddle and its ends in our DFT code, with the learned potential PET-MAD choosing the steps (70 atoms): 549 s on 16 vCPUs (AMD EPYC).", "rev-vdW-DF2 relaxation of a slab in our DFT code (56 atoms): 27 s on 16 vCPUs (AMD EPYC).", "rev-vdW-DF2 single point on a slab in our DFT code, with a search for lower electronic states, 3 runs (56 to 70 atoms): 19 to 386 s each on 16 vCPUs (AMD EPYC).", "r²SCAN+rVV10 single point on a slab in our DFT code, with a search for lower electronic states, 2 runs (56 to 70 atoms): 107 to 109 s each on 16 vCPUs (AMD EPYC).", "optB88-vdW single point on a slab in our DFT code, with a search for lower electronic states, 2 runs (56 to 70 atoms): 68 to 127 s each on 16 vCPUs (Intel Xeon).", "RPBE single point on a slab in our DFT code, with a search for lower electronic states, 2 runs (56 to 70 atoms): 29 to 57 s each on 16 vCPUs (AMD EPYC, Intel Xeon).", "searches for saddles and their ends with a learned potential, and not DFT (70 atoms): 20 s on one shared H100.", "rev-vdW-DF2 force constants of an adsorbate by finite differences in our DFT code, 3 runs (70 atoms): 351 to 669 s each on 16 vCPUs (AMD EPYC)."]}